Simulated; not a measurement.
{"formula": "CuScHfSe4", "space_group": "Imma", "property": "doping limits", "method": {"name": "r²SCAN supercells of the charged native defects, at one k-point, corrected for their size, and set against HSE06's band edges", "program": "VASP 6.6.1, with our DFT code for the band edges and the permittivity, and pydefect 0.10.1 for the correction", "known_error": "Where two crystals' limits differed by 0.75 eV or more, the one with the lower value had reached the higher measured carrier density in 26 of 26 p-type pairs, mostly against three oxides, and 36 of 47 n-type ones, and in wide gaps the limits can be too hopeful by 0.7 eV or more."}, "notes": ["A limit is the Fermi level at which the first of these native defects costs nothing, and says nothing of whether a dopant dissolves or is shallow.", "The values leave out spin–orbit coupling.", "The remaining notes are on the crystal's structure and ground state.", "r²SCAN puts Cu's and Ag's filled d levels too high, so such a compound's gap is typically 0.6 to 1.1 eV too narrow, and can close."], "values": {"host_band_gap_eV": 0.59, "p_type_limit_above_valence_band_eV": 0.11, "n_type_limit_below_conduction_band_eV": 0.1, "growth_for_these_limits": "the best for each doping"}, "structure": {"cell": {"a": 7.692, "b": 7.707, "c": 10.906}, "sites": [["Cu", "4e", 0, 0.25, 0.6198], ["Sc", "4a", 0, 0, 0], ["Hf", "4c", 0.25, 0.25, 0.25], ["Se", "8h", 0, 0.0066, 0.2494], ["Se", "8i", 0.2443, 0.25, 0.0062]], "relaxed_in": "r²SCAN", "starting_structure": "a calculated one from the Alexandria database"}, "ground_state": {"method": "r²SCAN", "program": "our DFT code", "energy_above_hull_meV_per_atom": 0, "magnetic_order": "none"}, "notes_on_the_results": {"notes": ["The limits are from vacancies of Cu, Sc, Hf and Se; interstitial Cu, Sc, Hf and Se; the antisites Se on Cu, Se on Sc, Se on Hf, Cu on Se, Sc on Se, Sc on Cu, Hf on Se, Hf on Cu, Hf on Sc, Cu on Sc, Cu on Hf and Sc on Hf. Net charges are in brackets, with any spin. With its electrons paired, each is taken at its usual charges, or, if it has none, at growing charges of both signs, up to one that is too great for it, and beyond 4 only as far as its ions' full charges lead. Unpaired electrons are tried where one of those states has a level for them. A listed state needn't be the defect's stable one anywhere in the gap, and at a high charge may include carriers that the host traps beside it. The supercell has 56 atoms, and its images lie 10.9 Å apart. There, at one mean-value k-point, away from Γ, VASP relaxed 99 defect structures with PBEsol, and then, with r²SCAN, each defect's best at each charge that it held. A relaxation stops, often at its first step in the second functional, once it is predicted to gain under 4 meV more in the first or 8 meV in the second, and that gain is counted. One that runs out of steps may have up to 50 meV left. The size correction (after Kumagai and Oba) uses a static permittivity of 19 to 32 by axis, from our DFT code's perturbation theory with r²SCAN. That functional gives this crystal next to no gap, so the permittivity is a rough one, from a coarse k-mesh that avoids the points of high symmetry.", "Aligned by the mean electrostatic potential, HSE06's valence-band top lies 0.38 eV below r²SCAN's, and its conduction-band bottom 0.18 eV above r²SCAN's, whose gap is 0.02 eV with the supercell's settings. Since its bands meet or nearly do, r²SCAN's edges needn't be the same states as HSE06's, so whatever rests on them is rough. The chemical potentials are bounded by the crystal's competing phases, calculated in our DFT code with r²SCAN at 0 K. Any lower form of its own formula is ignored.", "p-type limit: 0.11 eV, counted from the valence-band top into the gap. With the Fermi level there, Hf on Sc (+) costs nothing. By HSE06's edges that is too near the edge to tell whether p-type doping is hindered. This is in the growth that favours p-type doping most, with chemical potentials, counted from the elements at 0 K, of −0.22 eV for Cu, −4.64 eV for Sc, −4.29 eV for Hf and −0.19 eV for Se, in equilibrium with solid HfSe₂ from the Materials Project, solid CuSe from our own calculations and solid Sc₂Se₃ from the Materials Project. The limit depends on how stable solid CuSe really is, for which only a predicted structure was used.", "In that growth, with the Fermi level at the valence-band top, the formation energies, in the order in which the donors would pin it, are −0.11 eV for Hf on Sc (+), 1.05 eV for interstitial Sc (3+), 0.46 eV for interstitial Cu (+), 1.95 eV for interstitial Hf (4+), 1.21 eV for Sc on Cu (2+), 2.23 eV for Hf on Cu (3+), 2.53 eV for interstitial Hf (3+, spin 1/2), 4.37 eV for Sc on Se (5+), 1.76 eV for interstitial Sc (2+, spin 1/2), 2.75 eV for Cu on Se (3+), 5.75 eV for Hf on Se (6+), 1.95 eV for the Se vacancy (2+), 6.67 eV for Hf on Se (5+, spin 1/2), 5.34 eV for Sc on Se (4+, spin 1/2), 1.56 eV for Se on Sc (+), 6.69 eV for Hf on Se (4+, spin 1), 1.75 eV for Se on Cu (+), 6.07 eV for Sc on Se (3+), 6.93 eV for Hf on Se (3+, spin 1/2), 3.29 eV for Cu on Se (+) and 6.91 eV for Hf on Se (2+). Where a defect costs more at a greater charge, by these energies it never takes that charge with the Fermi level in the gap. Hf on Sc (+) has 6 Se at 2.67 Å, where Sc had 6 Se at 2.69 to 2.72 Å.", "n-type limit: 0.10 eV, counted from the conduction-band bottom into the gap. With the Fermi level there, Sc on Hf (−) costs nothing. By HSE06's edges that is too near the edge to tell whether n-type doping is hindered. This is in the growth that favours n-type doping most, with chemical potentials, counted from the elements at 0 K, of 0.00 eV for Cu, −3.99 eV for Sc, −3.41 eV for Hf and −0.62 eV for Se, in equilibrium with elemental Cu, solid HfSe₂ from the Materials Project and solid Sc₂Se₃ from the Materials Project.", "In that growth, with the Fermi level at the conduction-band bottom, the formation energies, in the order in which the acceptors would pin it, are −0.10 eV for Sc on Hf (−), 0.08 eV for the Cu vacancy (−), 1.63 eV for Cu on Hf (3−), 1.12 eV for Cu on Sc (2−), 1.73 eV for the Sc vacancy (3−), 2.54 eV for the Hf vacancy (4−), 1.32 eV for Cu on Hf (2−, spin 1/2), 4.13 eV for Se on Hf (4−), 3.73 eV for Se on Hf (3−, spin 1/2) and 3.50 eV for Se on Hf (2−). Where a defect costs more at a greater charge, by these energies it never takes that charge with the Fermi level in the gap. Sc on Hf (−) has 6 Se at 2.69 to 2.72 Å, where Hf had 6 Se at 2.66 to 2.69 Å.", "Se on Cu (3+), Se on Cu (2+), Se on Sc (3+), Se on Sc (2+), Se on Hf (2+) and Se on Hf (+) are left out, since each doesn't hold that charge here, and takes electrons from the valence band or from distant atoms. Sc on Se (+), the Se vacancy (2−), the Se vacancy (−), interstitial Se (2−), interstitial Se (−), Se on Sc (−), Se on Hf (6−), Se on Hf (−), Se on Hf (5−), Cu on Se (−), Sc on Se (−), Hf on Se (2−) and Hf on Se (−) are left out, since each doesn't hold that charge here, and gives electrons to the conduction band or to distant atoms. Whether a defect holds a charge was tested only in PBEsol or r²SCAN, so a state that is left out might be held with the Fermi level between r²SCAN's band edge and HSE06's. Both limits lie beyond r²SCAN's own band edges, so such a state could pin the Fermi level sooner. A hole or an electron in a wide orbital that is made of a band's own states is taken to move with that band's edge from r²SCAN to HSE06. The formation energies above include that change, which is 0.18 eV for interstitial Sc (2+, spin 1/2), 0.18 eV for interstitial Hf (3+, spin 1/2), 0.37 eV for Sc on Se (3+) and 0.37 eV for Hf on Se (2+)."]}, "run_times": {"this_property": ["Our DFT code, r²SCAN single point (14 atoms, 3×3×3 k-mesh): 18 s on 4 vCPUs (Intel Xeon).", "Our DFT code, HSE06 single point, 2 runs (14 atoms, 48 k-points): 1.9 to 3.6 min each on 16 vCPUs (Intel Xeon).", "Our DFT code, HSE06 single point with band energies (14 atoms, 48 k-points, bands at 4 k-points): 4.6 min on 16 vCPUs (Intel Xeon).", "Our DFT code, r²SCAN single point with band energies (14 atoms, 4×4×4 k-mesh, bands at 4 k-points): 27 s on 4 vCPUs (Intel Xeon).", "Our DFT code, r²SCAN DFPT permittivity and Born charges with their ground state (14 atoms, 3×3×3 k-mesh): 7.3 min on 16 vCPUs (Intel Xeon).", "Our DFT code, r²SCAN DFPT Γ-point phonons with their ground state (14 atoms, 3×3×3 k-mesh): 34 min on 16 vCPUs (Intel Xeon).", "pydefect, finite-size charge corrections, 132 runs: 1 to 3 s each on 4 vCPUs, summing to 4.8 min.", "Its runs, timed or not, include those on the perfect crystal, and any on an element, but not those behind its hull of competing phases."]}}